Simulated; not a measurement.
{"formula": "HfNi5", "space_group": "F-43m", "property": "surface energy and work function", "of": {"face": "(1 1 0)", "termination": "half a plane of Ni, with HfNi3 at 1.17 Å beneath it as cut"}, "method": {"name": "r²SCAN on a slab", "program": "dft", "known_error": "In our r²SCAN tests on four faces of Fe and Ni, work functions were 0.25 to 1.0 eV too low, and Fe's mean surface energy matched measurement; other magnets' are untested."}, "notes": ["The slab was started in the crystal's magnetic order, and no other was tried at the face.", "The surface stress is rough: in our test on one face of a metal, it went from 0.8 to 1.9 N/m with the mesh and the thickness.", "The moments are sizes, for each element's outermost atoms, however deep those lie. Each is within a sphere whose radius is about 0.4 of its atom's shortest bond, so a change in that bond at the face changes the value by that alone.", "The cut leaves half of one plane on each side, and a face that ends in a whole plane can have very different values.", "The cut breaks 42.0 Ni–Ni (2.32 to 2.74 Å) and 29.1 Hf–Ni (2.75 to 2.87 Å) bonds per nm², for the two new faces together.", "The slab is bare and stoichiometric. A learned potential (PET-OMat) chose its cut and starting positions, from which r²SCAN relaxed it. A reconstruction may have been missed, and no other thickness was tried.", "The values leave out spin–orbit coupling.", "The remaining notes are on the crystal's structure and ground state.", "r²SCAN can give a metal moments that are too large, or that the real one lacks, and can choose the wrong order."], "caution": "The crystal's structure or ground state is in some doubt; see the notes after the results.", "structure": {"cell": {"a": 6.618}, "sites": [["Hf", "4a", 0, 0, 0], ["Ni", "4c", 0.25, 0.25, 0.25], ["Ni", "16e", 0.6237, 0.6237, 0.6237]], "relaxed_in": "r²SCAN", "starting_structure": "a calculated one from the Materials Project", "slab": {"atoms": 60, "thickness_A": 11.7, "surface_cell": {"a": 6.62, "b": 9.36, "gamma": 90.0}}}, "values": {"surface_energy_J_per_m2": 2.45, "work_function_eV": 4.25, "tensile_surface_stress_averaged_over_directions_N_per_m": 2.0, "outer_atoms_move_out_from_slab_middle_A": {"Ni": -0.11}, "moment_within_spheres_of_topmost_atoms_μB": {"Ni": 0.55}, "their_moment_within_spheres_in_the_crystal_μB": {"Ni": 0.3}}, "ground_state": {"method": "r²SCAN", "program": "dft", "energy_above_hull_meV_per_atom": 19, "magnetic_order": "ferromagnetic"}, "notes_on_the_results": {"notes": ["Another cut of this face gives 2.43 J/m², as the mean of its two sides.", "The remaining notes are on the crystal's structure and ground state.", "Learned potentials relaxed some other structures of this formula and put them higher, and DFT didn't calculate them, so one may still be lower."]}, "run_times": {"this_property": ["The learned potential PET-OMat, first guess at the structure, which DFT may not use (6 atoms): 13 s on 4 vCPUs (AMD EPYC).", "The learned potential PET-OMat, screening and relaxations of candidate slabs, 3 runs (at most 96 atoms): from 43 s (1 face) to 2.8 min (7 faces) on 16 vCPUs (AMD EPYC), summing to 4.3 min.", "r²SCAN relaxation in a fixed cell, 5 runs (spin-polarised, cell with vacuum, 4 steps): from 47 s (18 atoms, 64 k-points) to 5.8 min (60 atoms, 24 k-points) on 16 vCPUs (AMD EPYC), summing to 13 min.", "r²SCAN single point, 7 runs (spin-polarised): from 46 s (18 atoms, 144 k-points, cell with vacuum) to 7.8 min (60 atoms, 54 k-points, cell with vacuum) on 16 vCPUs (AMD EPYC), summing to 20 min.", "r²SCAN single point, 3 runs (6 atoms, spin-polarised): from 2.7 min (2,448 k-points) to 6.4 min (3,024 k-points) on 4 vCPUs (AMD EPYC), summing to 13 min.", "Together these used 11 vCPU-hours.", "These runs were for 5 cuts of its faces together."]}}